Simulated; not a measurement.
{"formula": "CsRbSb2Se4", "space_group": "C2", "property": "band gap", "method": {"name": "HSE06, without phonons or spin–orbit coupling, but for the values that name the coupling", "program": "dft", "known_error": "In our tests on 150 semiconductors to which it gave 1 to 4 eV, HSE06 missed the measured gap by 0.3 eV on average, and was up to about 1 eV too narrow in ionic ones."}, "notes": ["HSE06's band edges were sought on its k-mesh, at points where the ground state's bands lie at or near their edges, and where its own levels pointed to a narrower gap. So a place that symmetry doesn't fix is usually taken from those bands, and is only rough.", "The change that spin–orbit coupling makes to the gap is from HSE06 made self-consistent with it.", "Coordinates of k are in the reciprocal axes of the conventional cell."], "structure": {"cell": {"a": 9.409, "b": 10.281, "c": 7.181, "beta": 119.63}, "sites": [["Cs", "2a", 0, 0, 0], ["Rb", "2b", 0, 0.3079, 0.5], ["Sb", "2a", 0, 0.5711, 0], ["Sb", "2b", 0, 0.7372, 0.5], ["Se", "4c", 0.2002, 0.5855, 0.4597], ["Se", "4c", 0.2017, 0.7224, 0.9622]], "relaxed_in": "r²SCAN+rVV10", "starting_structure": "a calculated one from the Open Quantum Materials Database"}, "values": {"band_gap_eV": 2.15, "gap_type": "indirect", "valence_top_at": "zone-boundary point k = (0, 1, 0)", "conduction_bottom_at": "near k = (0.08, 1, −0.28)", "least_direct_gap_eV": 2.2, "least_direct_gap_at": "zone-boundary point k = (0, 1, 0)", "band_gap_with_spin_orbit_eV": 2.1, "gap_type_with_spin_orbit": "indirect, but nearly direct", "least_direct_gap_with_spin_orbit_eV": 2.12}, "ground_state": {"method": "r²SCAN+rVV10", "program": "dft", "energy_above_hull_meV_per_atom": 35, "band_gap_eV": 1.67, "band_gap_with_spin_orbit_eV": 1.62, "magnetic_order": "none"}, "notes_on_the_results": {"notes": ["At their nearest, the two edges' k-points lie 0.26 Å⁻¹ apart."]}, "run_times": {"this_property": ["HSE06 single point with band energies, 2 runs (8 atoms): 9 s (12 k-points, bands at 2 k-points) and 53 s (36 k-points, bands at 6 k-points) on 16 vCPUs.", "HSE06+SOC single point with band energies (8 atoms, 12 k-points, bands at 2 k-points): 62 s on 16 vCPUs (AMD EPYC).", "Together these used 33 vCPU-minutes."]}}